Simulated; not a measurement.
{"title": "Cl₂ breaking the Si–Si back bond of (*O)(*Si)(*SiCl)SiCl, on Si(100)-(2×1), with one Cl on each dimer atom", "sort": "cleavage of a back bond", "process": "chemical etching, by neutral molecules or atoms in a vacuum, with no ions, light or solvent", "equation": "(*O)(*Si)(*SiCl)SiCl + Cl₂(g) → (*O)(*SiCl)SiCl₂ + *SiCl", "notation": "A star marks an atom that is bound to the rest of the solid, a dot a dangling bond, and (g) one molecule or atom in the gas.", "surface": "Si(100)-(2×1), with one Cl on each dimer atom. An O atom was put into one of the reacting atom's bonds to the solid.", "molecules": ["Cl₂, chlorine"], "series": [{"series": "A molecule breaks one of a surface atom's bonds (the proton's relay: none; the surface: Si(100)-(2×1), with one Cl on each dimer atom; the site: 1; the bond: to *Si (a back bond); the atom's end groups: Cl; the atom's bonds to the solid: 3; the O atoms in its back bonds: 1)", "what_changes": "the etchant", "here": "Cl₂"}, {"series": "A molecule breaks one of a surface atom's bonds (the etchant: Cl₂; the proton's relay: none; the surface: Si(100)-(2×1), with one Cl on each dimer atom; the site: 1; the atom's end groups: Cl; the atom's bonds to the solid: 3; the O atoms in its back bonds: 1; the kind of bond: one to the solid)", "what_changes": "the bond", "here": "to *Si (a back bond)"}, {"series": "A molecule breaks one of a surface atom's bonds (the etchant: Cl₂; the proton's relay: none; the surface: Si(100)-(2×1), with one Cl on each dimer atom; the site: 1; the bond: to *Si (a back bond); the atom's end groups: Cl; the atom's bonds to the solid: 3)", "what_changes": "the O atoms in its back bonds", "here": "1"}, {"series": "A molecule breaks one of a surface atom's bonds (the etchant: X₂; the proton's relay: none; the surface: Si(100)-(2×1), with one X on each dimer atom; the site: 1; the bond: to *Si (a back bond); the atom's end groups: X; the atom's bonds to the solid: 3; the O atoms in its back bonds: 1)", "what_changes": "the halogen X", "here": "Cl"}], "method": {"slab": "The slab was cut from the bulk crystal, with 7 atomic layers and an H-capped back. The lowest 2 layers and their H are held. For this record DFT relaxed all but the 32 held atoms of the slab's 81 (Si₅₆H₁₆OCl₈), in a periodic cell of 10.87 by 10.87 Å at 90° (1.18 nm²) that is 25 Å high. The cell's sides and the held atoms' places were set beforehand, with our DFT code, another plane-wave PAW code.", "dft": "Plane-wave PAW DFT in VASP 6.6.1, with a cutoff of 500 eV, a 2×2 mesh of k-points shifted from Γ by 0.5 and 0.5 of a step, Gaussian smearing of 0.01 eV and a dipole correction. Each gas is one molecule in a box, at the same cutoff. The PAW datasets are VASP's Cl_h, H_GW, O_GW_new and Si, whose projectors are applied in real space on slabs. Structures were converged on r²SCAN+rVV10's own forces, to 0.03 eV/Å unless a doubt says otherwise, by our optimiser, in which a learned potential only chooses the next point. Each energy is then a single point from a fresh start, with its total moment held at a whole number. Where a closed shell on a slab had orbitals that polarise easily, or a narrow gap, a start with opposed moments was tried too, and a triplet if that won, if the gap was narrow or, in r²SCAN+rVV10, if one atom had filled and empty levels close together. A molecule with a small gap was tried at other total moments. Other methods began from r²SCAN+rVV10's moments, and on a slab kept an open shell's total. The lowest state is given, and that search can miss a lower one. The values in HSE06-D3(BJ), rev-vdW-DF2 and RPBE are such single points on r²SCAN+rVV10's structures, and not those methods' own minima or saddles. RPBE has no dispersion term, so can put a state that dispersion binds, as it does a large adsorbed molecule, far too high. Short launches in RPBE start each run, seed its spins, and print the charges of r²SCAN+rVV10's orbitals, which they then hold still. Their energies and forces, of which VASP can warn, aren't used. HSE06's exact exchange is on VASP's coarser grid (PRECFOCK = Fast), which by an estimate puts about 1% of such cases off by 0.02 to 0.05 eV, or over 10% of a small value.", "search": "Paths were searched with the potential PET-MAD (PET-MAD-S 1.6, learned from r²SCAN without spin), with D3(BJ) added. From 1 choice of reacting atoms it relaxed 80 poses with the bonds half made, tried to climb from 14 of them to saddles, and drove the bonds from 26 other starts, and found 0 paths. A path, or another reaction altogether, may exist. Beside those counts, a second search from 33 new starts, with another learned potential, offered DFT no further path. Paths that begin after some other reaction were refused. That was so for 2 of the first search's tries, so another reaction may come first. Products with no other broken bond were also sought from every side of the bond. A further try sought open lines along which to lead the etchant to the bond, but none looked promising in PET-MAD, so DFT followed none.", "zero_point_terms": "They are harmonic, from the vibrations of 10 atoms at and around the reacting bonds, with all the others held. DFT's are from central differences of 0.03 Å, which soften the turning of an X–H, so that a free H₂'s or HF's reads up to about 200i cm⁻¹. "}, "known_errors": ["Where 17 saddles from the same search were set against experiments, mostly for small molecules on silicon and metals, r²SCAN+rVV10's energy from the gas was off by 0.38 eV on average (70% of their mean size), and too low in 16. Against seven measured activation energies of eliminations from silanes, halodisilanes and germanes in the gas, r²SCAN+rVV10 with zero-point terms was off by 0.18 eV on average (8%), and missed our mark on the changes between like reactions (0.28 eV off, or about 100% of their mean size). On those molecules ωB97M-V (7%) and CCSD(T) (5%) met our marks. The highest step of one atom's removal didn't predict the measured activation energies of eight whole etches of Si and SiO₂, and missed our mark. Three of those, all by halogens or their atoms, had a stage for which no path to a stable product was found, and the other five were off by 0.8 eV on average (about 80%). These checks, and any counts of repeated searches, are from calculations in our DFT code, another code. The quickest 26 of 28 steps that were searched afresh in both codes had the same sort of outcome, though in one a search found only a part of the path. Their r²SCAN+rVV10 barriers and other energies differed by a mean 0.018 eV (under 2%), and by at most 0.05 eV but for two reaction energies (0.13 and 0.28 eV), whose searches probably found different products. The other 2 weren't compared.", "In a random 44 steps with a whole barrier, a harder search from another seed moved that by a mean 0.04 eV (3%), and lowered no highest saddle by over 0.05 eV, but in two it found only a barrier 0.3 or 0.5 eV (5 or 48%) higher. Of eight with a partial or stray path, it lowered one by 1.05 eV (75% of those barriers' mean). Of 11 with no barrier, it gave a saddle in one. ", "Energies are electronic ones, extrapolated to no smearing, with no zero-point, thermal or entropy terms and no spin–orbit coupling. They hold for this slab and coverage, and the slab's size wasn't varied for this case."], "doubts": ["In this step both of the molecule's halves form new bonds. A step in which one atom is taken and the rest escapes as a radical wasn't searched, and may be easier."], "reacting_bonds": {"mechanism_searched": "The reacting Si atom gains Cl, and the Si atom from which it parts gains Cl.", "where_the_product's_search_began": "directly", "bonds_to_form": ["Si49–Cl82", "Si41–Cl83"], "bonds_to_break": ["Cl82–Cl83", "Si49–Si41"]}, "outcome": "No path for this step was found, so the barrier is unknown. The search ended thus: “The search with the potential found no path.” The product is the lowest that a separate search with the potential found, relaxed by DFT.", "values": [{"quantity": "barrier", "definition": "No path was found.", "eV": null}, {"quantity": "reaction energy", "definition": "The energy of the surface after the step less that of the reactants apart. It's negative where the step releases energy.", "eV": {"r²SCAN+rVV10": -2.55, "HSE06-D3(BJ)": -2.39, "rev-vdW-DF2": -2.34, "RPBE": -0.98}, "agreement": "The slab's 3 methods with dispersion agree on the sign, and span 0.21 eV, or 8% of r²SCAN+rVV10's value. RPBE, without dispersion, has the same sign as r²SCAN+rVV10.", "zero_point_term_to_add_eV": {"r²SCAN+rVV10": 0.05}}], "states": {"about": "All of these are r²SCAN+rVV10's, unless a key names another method. An atom's number is its place in the cell, and a bonded neighbour is any atom within about 1.3 times the sum of the covalent radii, which at a saddle can be a mere contact. Energies count from the surface before the step, with any arriving gas far away. A slab's gap and edges are those of the whole thin slab at its k-points, surface states and underside included, so they aren't the material's own. Those points omit Γ, so they can overstate even the slab's gap, and serve only to compare states. Where a molecule has no bound empty level, its LUMO is a state of its box. The dipole is the whole cell's, and is positive where its positive end is on top. Bader's charges are left out where their basins were doubtful, and on a slab with covalent bonds between like atoms, where their signs can mislead. Hirshfeld's are on another scale, and are usually several times smaller. ", "in_order": [{"state": "the surface before the step", "is": "a minimum", "lengths_Å": {"Si49–Si41": 2.35}, "bonded_neighbours_Å": {"Si41": "Si50 2.33, Si37 2.35, Si49 2.35, Si34 2.39", "Si49": "O81 1.63, Cl73 2.04, Si41 2.35, Si52 2.41"}, "hirshfeld_charges_e": {"Si41": -0.02, "Si49": 0.24}, "gap_eV": {"r²SCAN+rVV10": 1.71, "HSE06-D3(BJ)": 2.16}, "band_edges_from_the_vacuum_eV": {"r²SCAN+rVV10": {"highest_filled": -6.27, "lowest_empty": -4.56}, "HSE06-D3(BJ)": {"highest_filled": -6.58, "lowest_empty": -4.42}}, "dipole_e_Å": -0.66}, {"state": "the arriving gas", "is": "a molecule of Cl₂", "lengths_Å": {"Cl82–Cl83": 1.99}, "bonded_neighbours_Å": {"Cl82": "Cl83 1.99", "Cl83": "Cl82 1.99"}, "hirshfeld_charges_e": {"Cl82": 0.0, "Cl83": 0.0}, "homo_lumo_gap_eV": {"r²SCAN+rVV10": 3.5, "HSE06-D3(BJ)": 4.8}}, {"state": "the surface after the step", "is": "a minimum", "energy_eV": -2.55, "lengths_Å": {"Si49–Cl82": 2.04, "Si41–Cl83": 2.1, "Cl82–Cl83": 3.17, "Si49–Si41": 4.03}, "bonded_neighbours_Å": {"Si41": "Cl83 2.10, Si34 2.33, Si50 2.35, Si37 2.42", "Si49": "O81 1.63, Cl73 2.03, Cl82 2.04, Si52 2.31", "Cl82": "Si49 2.04", "Cl83": "Si41 2.10"}, "hirshfeld_charges_e": {"Si41": 0.09, "Si49": 0.3, "Cl82": -0.07, "Cl83": -0.05}, "gap_eV": {"r²SCAN+rVV10": 1.63, "HSE06-D3(BJ)": 2.09}, "band_edges_from_the_vacuum_eV": {"r²SCAN+rVV10": {"highest_filled": -6.22, "lowest_empty": -4.59}, "HSE06-D3(BJ)": {"highest_filled": -6.54, "lowest_empty": -4.45}}, "dipole_e_Å": -0.63}]}, "structures": {"about": "Positions in Å of the reacting groups and the atoms that hold them, with the vacuum along +z. The minima and saddles are r²SCAN+rVV10's. The slab is periodic in its plane, so two bonded atoms may be printed a cell apart.", "the surface before the step": "Si34 2.73 8.13 12.50; Si37 5.45 5.44 12.27; Si41 4.22 6.77 13.77; Si49 3.55 5.07 15.26; Si50 6.02 7.71 14.93; Si52 5.03 3.19 14.98; Cl73 3.61 5.56 17.24; O81 1.99 4.77 14.91", "the surface after the step": "Si34 2.76 8.28 12.29; Si37 5.28 5.43 12.40; Si41 4.14 7.09 13.74; Si49 3.64 3.91 16.17; Si50 6.04 7.76 14.94; Si52 5.27 2.76 15.00; Cl73 2.86 2.78 17.66; O81 2.49 4.33 15.09; Cl82 4.53 5.45 17.16; Cl83 2.64 7.07 15.21"}, "run_times": ["relaxations with the learned potential PET-MAD and D3(BJ) (81 atoms): 84 s on 8 vCPUs (AMD EPYC).", "search for the step's paths with the learned potential PET-MAD and D3(BJ), 2 runs (83 atoms): 1,731 to 3,827 s each on 16 vCPUs (AMD EPYC).", "starts for a second search with the learned potential PET-MAD and D3(BJ), 2 runs (83 atoms): 127 to 248 s each on 8 vCPUs (AMD EPYC, Intel Xeon).", "searches for saddles and their ends with a learned potential, and not DFT, 2 runs (83 atoms): 75 to 324 s each on one shared H100.", "search for the lowest product with the learned potential PET-MAD and D3(BJ) (83 atoms): 184 s on 16 vCPUs (Intel Xeon).", "single points of a molecule or a capped cluster in HSE06-D3(BJ), ωB97M-V, r²SCAN+rVV10, in a triple-zeta basis, in PySCF, 2 runs (2 to 19 atoms): 11 to 188 s each on 8 vCPUs (AMD EPYC, Intel Xeon).", "single points of a molecule or a capped cluster in HSE06-D3(BJ), ωB97M-V, r²SCAN+rVV10, in a triple-zeta basis, in PySCF, 3 runs (21 atoms): 167 to 223 s each on 16 vCPUs (AMD EPYC).", "search for open lines to the bond with the learned potential PET-MAD and D3(BJ) (83 atoms): 606 s on 16 vCPUs (AMD EPYC).", "search for an intact product with the learned potential PET-MAD and D3(BJ) (83 atoms): 417 s on 16 vCPUs (AMD EPYC)."]}